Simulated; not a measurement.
{"formula": "LaBiO4", "space_group": "C2/c", "property": "point defect", "of": {"defect": "Cl on O's site", "site": ["O", "8f", 0.159, 0.2882, 0.6624]}, "method": {"name": "r²SCAN supercell at one k-point, searched from several starting structures in PBEsol, corrected for its size, and set against HSE06's band edges", "program": "VASP 6.6.1, with our DFT code for the band edges and the permittivity, and pydefect 0.10.1 for the correction", "known_error": "Twenty donors' levels were 0.15 eV from measured ones on average, but the seven deeper than 0.1 eV were 0.4 off and the worst 1.4; formation energies were 0.5 eV off for Schottky and Frenkel pairs, nearly all in halides, and a like calculation of neutral oxygen vacancies was 0.8 eV off."}, "notes": ["Charges from +1 to −1 were calculated, in a supercell of 60 atoms whose images lie 10.5 Å apart. There, at one mean-value k-point, away from Γ, VASP relaxed twelve defect structures with PBEsol, and then, with r²SCAN, the best at each charge that the defect held. A relaxation stops, often at its first step in the second functional, once it is predicted to gain under 4 meV more in the first or 8 meV in the second, and that gain is counted. One that runs out of steps may have up to 50 meV left. The size correction (after Kumagai and Oba) uses a static permittivity of 14 to 22 by axis. Of two sites it is on the one that is lowest at a charge of +1, by 0.41 eV in PBEsol. Its other charges were started only there, and on another site its levels may differ.", "Only the nearest neighbours are listed, so longer bonds may be left out. In such a compound of Bi, HSE06's gap may be too wide as well as too narrow, and the levels' depths err with it. The edges' error also passes into the formation energies of charged states, and of those with a shallow or localised carrier.", "The remaining notes are on the crystal's structure and ground state.", "The gap in r²SCAN is typically 20 to 30% too narrow, by our tests."], "caution": "Some of these results are doubtful; see the notes after them.", "structure": {"cell": {"a": 7.433, "b": 11.575, "c": 5.333, "beta": 128.98}, "sites": [["La", "4e", 0, 0.139, 0.25], ["Bi", "4e", 0, 0.5952, 0.25], ["O", "8f", 0.159, 0.2882, 0.6624], ["O", "8f", 0.2306, 0.4706, 0.2215]], "relaxed_in": "r²SCAN", "starting_structure": "a calculated one from the Open Quantum Materials Database"}, "values": {"host_band_gap_eV": 2.45, "stable_charges": [1, -1], "further_charges_may_be_stable": true, "transition_levels": [{"charges": "+1/-1", "above_valence_band_eV": 2.21, "below_conduction_band_eV": 0.24}], "formation_energy_with_fermi_level_at_valence_band_top_eV": {"+1": 0.47, "-1": 4.89}, "formation_energy_with_fermi_level_in_mid_gap_eV": 1.69, "growth_for_these_energies": {"chemical_potentials_from_elements_at_0_K_eV": {"Cl": -1.2, "O": 0.0}, "in_equilibrium_with": ["Cl₂ gas at 1000 K and 1 bar"]}}, "ground_state": {"method": "r²SCAN", "program": "our DFT code", "energy_above_hull_meV_per_atom": 18, "magnetic_order": "none"}, "notes_on_the_results": {"notes": ["Aligned by the mean electrostatic potential, HSE06's valence-band top lies 0.79 eV below r²SCAN's, and its conduction-band bottom 0.27 eV above r²SCAN's, whose gap is 1.40 eV with the supercell's settings. These values leave out spin–orbit coupling, which widens the ground state's gap by 0.03 eV. Unless it is said below, a deep level stays put while those edges move, so its depth changes by that edge's shift.", "The level (+1/−1) is where those two charges cross, but the charge 0 may be stable between them, since the search for a trapped electron found only one that has at most a quarter of its orbital on any one atom, and whose depth this method can't give. Such a carrier can still be a small polaron that one atom shares with its neighbours. By r²SCAN or r²SCAN+rVV10, with the self-interaction taken out, most that we examined had over two thirds of their orbital on seven atoms. The charge of −1 may not be stable at all, since the state at a charge of 0 may lie lower.", "At a charge of +1, it has 1 Bi at 2.47 Å, 2 La at 2.76 to 2.80 Å and 4 O at 2.83 to 2.91 Å, where O had 1 Bi at 2.03 Å, 2 La at 2.43 Å and 2 O at 3.04 Å, and lies 0.4 Å off the site. At a charge of −1, it has 1 Bi at 2.50 Å, 2 La at 2.76 to 2.81 Å and 5 O at 2.86 to 3.04 Å, where O had 1 Bi at 2.03 Å, 2 La at 2.43 Å and 4 O at 3.04 to 3.07 Å, and lies 0.4 Å off the site.", "By these energies the crystal can't form from O₂ at 1000 K and 1 bar (−1.10 eV for O), so the growth that needs the least of that gas is taken, whether or not it is the best.", "These further numbers aren't settled. A state at a charge of 0 isn't counted, since a carrier might trap itself more deeply. If it is counted, then by r²SCAN's own states, at +1, 0 and −1, the metastable (+1/0) lies 0.19 eV below the conduction-band bottom. At a charge of 0 the search for a trapped electron found one that is bound by 0.38 eV, but only 23% of it lies on its leading atom. The distortion that traps the electron costs 0.82 eV, so that its light would peak at 1.25 eV.", "The supercell's shape and volume were held, and the strain around this Cl reaches its images, so the formation energies may be too high or too low.", "The remaining notes are on the crystal's structure and ground state.", "The crystal lies 18 meV per atom above another structure of this formula, one from our own calculations in space group P2_1/c."]}, "run_times": {"this_property": ["Our DFT code, r²SCAN single point (12 atoms, 48 k-points): 10 s on 4 vCPUs (AMD EPYC).", "Our DFT code, HSE06 single point with band energies (12 atoms, 90 k-points, bands at 1 k-point): 98 s on 16 vCPUs (AMD EPYC).", "Our DFT code, r²SCAN single point with band energies (12 atoms, 128 k-points, bands at 4 k-points): 13 s on 4 vCPUs (AMD EPYC).", "Our DFT code, r²SCAN DFPT Γ-point phonons, permittivity and Born charges with their ground state (12 atoms, 90 k-points, further k-points of its own for the field's response): 91 s on 16 vCPUs (AMD EPYC).", "pydefect, finite-size charge corrections, 14 runs: 2 to 4 s each on 4 vCPUs, summing to 41 s.", "Its runs, timed or not, include those on the perfect crystal, and any on an element, but not those behind its hull of competing phases."]}}